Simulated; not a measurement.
{"formula": "ZnNiTiO4", "space_group": "Imma", "property": "refractive index and optical absorption", "method": {"name": "r²SCAN+U by independent particles, moved to HSE06's gap, without excitons, local fields, phonons or spin–orbit coupling", "program": "dft", "known_error": "We have no test on magnets, and in our tests on 54 other crystals with direct gaps over 1.2 eV, it missed the refractive index measured below the gap by 3% on average."}, "notes": ["In a magnet one shift for all transitions is crude, and those within an ion's own shell, which colour many such crystals, are missing.", "The onsets share the error of HSE06's gap. In our tests on 44 magnetic insulators of 3d metals, HSE06 missed the measured gap, mostly an edge of absorption, by 0.7 eV on average, and was usually too wide.", "The remaining notes are on the crystal's structure and ground state.", "In our tests on oxides of divalent Mn or Ni, the gap in r²SCAN with a U was mostly too narrow, by up to 1.8 eV.", "r²SCAN+U can choose the wrong magnetic order, or give one to a crystal that really has none."], "values": {"refractive_index_at_long_wavelengths": 2.16, "electronic_permittivity": 4.65, "refractive_index_at_589_nm": 2.24, "refractive_index_at_589_nm_by_polarisation": {"along a": 2.15, "along b": 2.23, "along c": 2.32}, "birefringence_at_long_wavelengths": 0.141, "birefringence_at_589_nm": 0.169, "abbe_number": 19, "onset_of_direct_absorption_at_1_per_μm_eV": 3.6, "onset_above_band_gap_eV": 0.67, "onset_of_direct_absorption_at_10_per_μm_eV": 3.95, "direct_absorption_at_589_nm_per_μm": 0, "efficiency_of_an_ideal_solar_cell_0.5_μm_thick_by_direct_absorption_percent": 1.1}, "structure": {"cell": {"a": 5.895, "b": 5.98, "c": 8.424}, "sites": [["Zn", "4e", 0, 0.25, 0.6353], ["Ni", "4c", 0.25, 0.25, 0.25], ["Ti", "4a", 0, 0, 0], ["O", "8h", 0, 0.0142, 0.2296], ["O", "8i", 0.224, 0.25, 0.0005]], "relaxed_in": "r²SCAN+U (U = 2.4 eV on Ni and 1.4 eV on Ti)", "starting_structure": "a calculated one from the Alexandria database"}, "ground_state": {"method": "r²SCAN+U", "program": "dft", "energy_above_hull_meV_per_atom": 18, "magnetic_order": "antiferromagnetic"}, "notes_on_the_results": {"notes": ["Every transition is moved up by 0.99 eV, which makes the least direct gap 2.98 eV, as in HSE06. The band gap in HSE06 is 2.94 eV, and without phonons nothing is absorbed between the two.", "The transition across r²SCAN+U's least direct gap is forbidden or nearly so: its Kane energy 2|p|²/m is under 0.01 eV. The first transition at that point whose mean Kane energy is 1 eV or more lies 2.03 eV higher.", "Direct absorption that is under 1 per μm, but can still matter in a thick piece, begins at the least direct gap of 2.98 eV.", "Some polarisation reaches 1 per μm at 3.54 eV, and at 3.72 eV all of them do, a spread of 0.18 eV. By axis, it is first reached at 3.54 eV along a, 3.72 eV along b and 3.63 eV along c.", "Up to 10 eV, the mean ε₂, smoothed, has peaks of 3.2 at 4.4 eV, 5.5 at 7.9 eV and 5.1 at 8.8 eV.", "Sunlight (AM1.5G) offers 2.2 mA/cm² above the band gap of 2.94 eV, of which a film 500 nm thick on a mirror, with no reflection at its front, absorbs 0.5. With only the radiative loss of a perfect absorber with that gap, a film's efficiency would be 1.1%.", "The remaining notes are on the crystal's structure and ground state.", "The crystal lies 18 meV per atom above another structure of this formula, one built by analogy with a form of ZnNiGeO₄, in space group P4_122."]}, "run_times": {"this_property": ["HSE06 single point with band energies (28 atoms, 24 k-points, bands at 3 k-points, spin-polarised): 88 s on 16 vCPUs (AMD EPYC).", "r²SCAN+U single point with independent-particle optics, 2 runs (28 atoms, 150 k-points, spin-polarised): 73 s (1 k-point for the optics, 78 empty bands) and 18 min (111 empty bands) on 16 vCPUs (AMD EPYC).", "Together these used 5.4 vCPU-hours."]}}